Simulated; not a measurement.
{"formula": "Rh2PdCu9", "space_group": "P4/mmm", "property": "plasma frequency and Fermi velocity", "method": {"name": "r²SCAN", "program": "The DFT code and BoltzTraP2 26.3.1", "known_error": "In our tests on 28 metals, its plasma frequencies missed the measured ones by 13% in the median and were mostly too high, most of all in the magnets Fe and FeSn, at 1.7 and 2.6 times the measured."}, "notes": ["BoltzTraP2 interpolated the bands from 5967 irreducible k-points. The sums over the Fermi surface are at 300 K, without spin–orbit coupling. The plasma frequency is Drude's, unscreened. All electrons are taken to have one mean free path λ, which isn't calculated. Correlations that make electrons heavier are left out."], "values": {"plasma_frequency_eV": 4.96, "rms_fermi_velocity_1e5_m_per_s": 3.94, "resistivity_times_mean_free_path_1e-16_ohm_m2": 8.93, "lowest_plasma_frequency_eV": 4.94, "highest_plasma_frequency_eV": 4.97, "resistivity_times_mean_free_path_along_best_axis_1e-16_ohm_m2": 8.93, "resistivity_times_mean_free_path_along_worst_axis_1e-16_ohm_m2": 8.94}, "structure": {"cell": {"a": 3.653, "c": 10.988}, "sites": [["Rh", "2g", 0, 0, 0.3347], ["Pd", "1a", 0, 0, 0], ["Cu", "1c", 0.5, 0.5, 0], ["Cu", "2e", 0, 0.5, 0.5], ["Cu", "2h", 0.5, 0.5, 0.3334], ["Cu", "4i", 0, 0.5, 0.1684]], "relaxed_in": "r²SCAN", "starting_structure": "a calculated one from the Alexandria database"}, "ground_state": {"method": "r²SCAN", "program": "dft", "energy_above_hull_meV_per_atom": 32, "magnetic_order": "none"}, "notes_on_the_results": {"notes": ["The plasma frequency is 4.97 eV in the ab plane and 4.94 along c, with a root mean square of 4.96. On their own k-mesh, these sums have 0.74 states per eV and atom at the Fermi level.", "The resistivity times λ is 8.93 × 10⁻¹⁶ Ω m² in the ab plane and 8.94 along c, with a harmonic mean of 8.93."]}, "run_times": {"this_property": ["r²SCAN single point with band energies (12 atoms, 324 k-points, bands at 60 k-points): 28 s on 4 vCPUs (Intel Xeon).", "r²SCAN single point with band energies, 22 runs (12 atoms, 324 k-points): from 11 s (bands at 355 k-points) to 48 s (bands at 663 k-points) on 16 vCPUs, summing to 10 min.", "BoltzTraP2, band interpolation and Boltzmann transport, 5 runs (12 atoms, 11 bands): from 7 s (140 irreducible k-points) to 44 s (2,223 irreducible k-points) on 4 vCPUs (AMD EPYC), summing to 89 s.", "BoltzTraP2, band interpolation and Boltzmann transport (12 atoms, 11 bands, 5,967 irreducible k-points): 2.5 min on 32 vCPUs (Intel Xeon).", "Together these used 4.3 vCPU-hours."]}}